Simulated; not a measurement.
{"formula": "ScCrRu2C", "space_group": "P4/mmm", "property": "Mössbauer parameters", "of": {"nucleus": "99Ru"}, "method": {"name": "r²SCAN", "program": "dft", "known_error": "In our tests its isomer shifts missed 11 measured ones by 0.06 mm/s on average, of a range of 1.9."}, "notes": ["The parameters are for atoms at rest. Velocities are for the γ ray of 89.4 keV. The coupling is eQVzz, for the excited level's tabulated quadrupole moment Q of +231 mb (Stone, IAEA, INDC(NDS)-0833, 2021).", "The hyperfine field rests on the calculated magnetic order, leaves out its orbital and dipolar parts, which can be as large, and isn't given as a value. In our tests on two oxides, with parallel spins, it was 0.9 and 2.9 times the measured one.", "The isomer shift is against Ru metal, from the density at the nucleus by a straight line that is fitted to the measured shifts of 11 sites. Four of those are complex ions, which we calculated in salts of our own choice. We haven't compared this nucleus's calculated couplings with measured ones.", "The gradients are those of the magnetic state, whose order, uneven filling of the orbitals or slight distortion can give a site a gradient or an asymmetry that the structure's symmetry forbids.", "Where the asymmetry is near 1, the signs and Vzz's axis say little.", "The remaining notes are on the crystal's structure and ground state.", "r²SCAN puts the magnetic metals Cr, Fe and Co too low in energy beside many of their compounds, so one that has been made can seem unstable, most of all where that element is among its competing phases.", "r²SCAN can give a metal moments that are too large, or that the real one lacks, and can choose the wrong order."], "values": {"sites": {"Ru": {"isomer_shift_mm_per_s": -0.24, "quadrupole_coupling_mm_per_s": 0.52, "Vzz_1e21_V_per_m2": 6.7, "asymmetry": 0.86, "Vzz_axis": "along c", "contact_hyperfine_field_T": null}}}, "structure": {"cell": {"a": 4.107, "c": 3.957}, "sites": [["Sc", "1a", 0, 0, 0], ["Cr", "1c", 0.5, 0.5, 0], ["Ru", "2e", 0, 0.5, 0.5], ["C", "1d", 0.5, 0.5, 0.5]], "relaxed_in": "r²SCAN", "starting_structure": "a calculated one from the Alexandria database"}, "ground_state": {"method": "r²SCAN", "program": "dft", "energy_above_hull_meV_per_atom": 26, "magnetic_order": "antiferromagnetic"}, "notes_on_the_results": {"notes": ["At Ru the calculation gives a contact hyperfine field of zero.", "By Löwdin's projections, Ru's d orbitals hold 7.32 electrons, and dxy + dx²−y² − (dxz + dyz)/2 − dz² is −0.23, with z along the axis of Vzz. These counts move charge from anions to cations, so they compare only between sites with like neighbours, and to about 0.03 electron. A positive imbalance makes Vzz more positive, but uneven p orbitals, which aren't counted, often outweigh it."]}, "run_times": {"this_property": ["r²SCAN single point with electric field gradients, 2 runs (10 atoms, spin-polarised): 34 s (11×11×11 k-mesh) and 60 s (15×15×15 k-mesh) on 16 vCPUs (AMD EPYC).", "r²SCAN single point (10 atoms, 9×9×9 k-mesh, spin-polarised): 23 s on 16 vCPUs (AMD EPYC).", "Together these used 31 vCPU-minutes."]}}